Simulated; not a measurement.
{"material": "Pm-3m RuAl(110) on Fd-3m YNi₂(110)", "family": "joints between two conductors", "design": {"substrate": "YNi2", "film": "RuAl", "fit": 1}, "method": "One abrupt interface between two stoichiometric slabs in vacuum, at 0 K, with the film strained to the substrate. Indices are on the axes of each space group's standard setting. Each crystal was relaxed beforehand in r²SCAN+rVV10 in VASP. The learned potential PET-MAD ranked its faces and endings, and with D3 chose the arrangement, and but for magnetic metals and some other magnets set the film's thinning and inner displacements and each slab's far face, which DFT holds as they are. r²SCAN+rVV10 in our DFT code (PAW, 480 eV, dipole correction) relaxed up to 6 Å on each side of the interface, and the same atoms of each slab alone, for up to three pairs of endings. The values are those of the pair with the highest work of separation less the cost of its two cuts, which is the potential's less what the bare slabs gain in DFT.", "check_against_measurements": {"summary": "The works were compared with published values for 30 pairs. The 6 pairs of solid elements, whose values rest on estimated surface energies, were 0.27 J/m² off (root mean square), but the 24 of a metal on a carbide, nitride or boride, mostly measured as liquid drops and then raised by 28% (the median by which the solid metals' calculated surface energies exceed their liquids' measured surface tensions), were 1.3 J/m² too high on average, and their differences hardly beat predicting none (1.15 against 1.26 J/m²). The work functions of 41 faces, nearly all of elements, were 0.31 eV off, and 0.11 eV too low on average. Works between other compounds, and the distance, are unchecked. About a fifth of the library was added after this comparison: most of its magnets, ordered alloys and semimetals, every crystal of over 24 atoms, and those with Pr, Nd or a noble gas.", "properties": {"work of separation": {"bar": "missed, with an error in a change of 1.18 J/m², against a bar of 0.45 and 1.44 for predicting no change", "least_change_taken_as_resolved": "1.45 J/m²"}, "contact potential": {"bar": "missed, with an error in a change of 0.41 eV, against a bar of 0.30 and 0.82 for predicting no change", "least_change_taken_as_resolved": "0.45 eV"}}}, "warnings": ["Nothing tests how far the two crystals would react in time, or whether this interface could be grown. Other faces, endings or oxygen contents can give very different values."], "substrate": {"formula": "YNi2", "space_group": "Fd-3m", "lattice_lengths_A": [7.101, 7.101, 7.101], "face": "(110)", "cells_in_the_ending": 1, "outer_planes_before_relaxing": "Ni₂, Y₂Ni₂ at 1.3 Å, Ni₂ at 2.5 Å", "on_the_relaxed_bare_face": "each element's outermost atom lies at a depth of 0.0 Å for Ni and 0.7 Å for Y", "bare_work_function_eV": 4.07}, "film": {"formula": "RuAl", "space_group": "Pm-3m", "lattice_lengths_A": [2.979, 2.979, 2.979], "face": "(110)", "cells_in_the_ending": 1, "outer_planes_before_relaxing": "RuAl, RuAl at 2.1 Å", "on_the_relaxed_bare_face": "each element's outermost atom lies at a depth of 0.0 Å for Ru and 0.0 Å for Al", "note": "The lattice lengths are the unstrained crystal's, and the bare levels the strained film's.", "bare_work_function_eV": 4.87}, "fit": "3 cells of RuAl(110) on 1 of YNi₂(110), with [1-11] along [1-10], in 35.7 Å² and 66 atoms; the film is strained by −2.7% and −2.7% in the plane and +2.0% along its normal", "values": {"work_of_separation_J_per_m2": 3.96, "shortest_distance_across_A": 2.27, "contact_potential_eV": 0.8}, "standard_errors": {}, "definitions": {"work_of_separation_J_per_m2": "The energy to part the interface into two relaxed slabs, with the film still strained.", "shortest_distance_across_A": "The shortest distance between an atom of the substrate and one of the film.", "contact_potential_eV": "The film's work function less the substrate's, on the bare faces that join."}, "search": ["the learned potential PET-MAD, with D3's dispersion, relaxed 30 placings of 3 pairs of endings, and has a work of separation of 4.22 J/m² for this one", "YNi₂ ends, before relaxing and in one cell of its face, in Ni₂, Y₂Ni₂ at 1.3 Å, Ni₂ at 2.5 Å", "RuAl ends, before relaxing and in one cell of its face, in RuAl, RuAl at 2.1 Å"], "other_endings": ["in the same DFT with YNi₂ ending in Ni, Y₂Ni₂ at 1.3 Å, Ni₂ at 2.5 Å (the cut goes through a plane of Ni₂, and leaves it partly filled, with Ni), which ranks 0.33 J/m² behind: contact potential +1.09 eV and work of separation 3.60 J/m², with a bare work function of 3.78 eV for YNi₂ and Al–Ni nearest across (its joined cell's furthest atom, of Ni, moved 0.50 Å)", "in the same DFT with YNi₂ ending in Y₂Ni₂, Ni₂ at 1.3 Å, Y₂Ni₂ at 2.5 Å, which ranks 0.54 J/m² behind: contact potential +1.63 eV and work of separation 3.43 J/m², with a bare work function of 3.24 eV for YNi₂ and Ru–Ni nearest across (its joined cell's furthest atom, of Ru, moved 0.40 Å)"], "bonding": "shortest distance across 2.27 Å (Al–Ni, the film's atom first); contacts within 1.17 times their covalent radii and 0.7 Å of both atoms' shortest: Al–Ni 11.2 per nm² at 2.27–2.70 Å, Ru–Ni 16.8 per nm² at 2.63–2.92 Å, Ru–Y 11.2 per nm² at 2.90–2.97 Å, Al–Y 5.6 per nm² at 3.12 Å", "structure": {"cell_A": [[5.021, 0.0, 0.0], [0.0, 7.101, 0.0], [0.0, 0.0, 38.4]], "symbols": "Y Y Ni Ni Ni Ni Y Y Ni Ni Ni Ni Y Y Ni Ni Ni Ni Y Y Ni Ni Ni Ni Y Y Ni Ni Ni Ni Ru Al Ru Al Ru Al Ru Al Ru Al Ru Al Ru Al Ru Al Ru Al Ru Al Ru Al Ru Al Ru Al Ru Al Ru Al Ru Al Ru Al Ru Al", "substrate_atoms": 30, "positions_from_the_learned_potential_A": [[0.01, 2.0, 7.44], [2.52, 6.88, 7.44], [3.76, 4.43, 7.85], [1.25, 4.44, 7.85], [2.51, 2.56, 8.73], [5.02, 6.32, 8.73], [2.51, 5.34, 10.11], [0.0, 3.53, 10.11], [1.25, 0.89, 9.97], [3.77, 0.89, 9.97], [0.0, 6.24, 11.3], [2.51, 2.63, 11.29], [0.0, 1.78, 12.55], [2.51, 7.1, 12.55], [3.77, 4.44, 12.55], [1.26, 4.44, 12.55], [2.51, 2.68, 13.75], [0.01, 6.21, 13.75], [2.53, 5.33, 15.11], [0.02, 3.57, 15.08], [1.26, 0.9, 15.02], [3.77, 0.9, 15.01], [0.01, 6.22, 16.18], [2.51, 2.69, 16.18], [4.92, 2.0, 17.76], [2.6, 7.02, 17.69], [3.76, 4.5, 17.79], [1.26, 4.49, 17.66], [2.33, 2.53, 18.48], [0.18, 6.45, 18.47], [3.8, 4.46, 30.96], [2.96, 6.83, 30.93], [2.12, 5.64, 28.82], [4.63, 5.64, 28.84], [3.79, 4.46, 26.7], [2.96, 6.82, 26.69], [2.13, 5.64, 24.56], [4.64, 5.65, 24.58], [3.79, 4.46, 22.49], [2.94, 6.83, 22.37], [2.04, 5.59, 20.16], [4.52, 5.6, 20.44], [0.45, 6.83, 30.96], [4.63, 2.09, 30.93], [3.79, 0.91, 28.82], [1.28, 0.91, 28.84], [0.45, 6.82, 26.7], [4.63, 2.09, 26.69], [3.79, 0.91, 24.54], [1.28, 0.91, 24.56], [0.44, 6.83, 22.42], [4.64, 2.09, 22.39], [3.79, 0.91, 20.21], [1.28, 0.9, 20.31], [2.12, 2.09, 30.96], [1.29, 4.46, 30.93], [0.45, 3.27, 28.82], [2.96, 3.27, 28.84], [2.12, 2.09, 26.7], [1.28, 4.46, 26.69], [0.44, 3.27, 24.55], [2.95, 3.26, 24.58], [2.12, 2.09, 22.42], [1.29, 4.46, 22.41], [0.54, 3.32, 20.21], [3.08, 3.31, 20.45]], "relaxed_positions_A": [[0.01, 2.0, 7.44], [2.52, 6.88, 7.44], [3.76, 4.43, 7.85], [1.25, 4.44, 7.85], [2.51, 2.56, 8.73], [5.02, 6.32, 8.73], [2.51, 5.34, 10.11], [0.0, 3.53, 10.11], [1.25, 0.89, 9.97], [3.77, 0.89, 9.97], [0.0, 6.24, 11.3], [2.51, 2.63, 11.29], [0.0, 1.78, 12.55], [2.51, 7.1, 12.55], [3.77, 4.44, 12.55], [1.26, 4.44, 12.55], [2.52, 2.66, 13.76], [-0.0, 6.22, 13.76], [2.52, 5.33, 15.11], [0.01, 3.55, 15.1], [1.26, 0.89, 15.03], [3.77, 0.9, 15.04], [0.01, 6.21, 16.2], [2.51, 2.68, 16.2], [4.95, 1.94, 17.76], [2.58, 7.0, 17.72], [3.77, 4.47, 17.81], [1.26, 4.46, 17.65], [2.36, 2.53, 18.52], [0.16, 6.4, 18.51], [3.78, 4.45, 31.06], [2.94, 6.82, 31.03], [2.1, 5.64, 28.91], [4.62, 5.64, 28.93], [3.78, 4.45, 26.8], [2.94, 6.82, 26.78], [2.12, 5.64, 24.62], [4.63, 5.65, 24.67], [3.78, 4.45, 22.57], [2.93, 6.82, 22.42], [2.02, 5.58, 20.21], [4.5, 5.59, 20.53], [0.43, 6.82, 31.06], [4.62, 2.09, 31.03], [3.78, 0.9, 28.91], [1.27, 0.9, 28.93], [0.43, 6.82, 26.8], [4.61, 2.09, 26.78], [3.78, 0.9, 24.6], [1.27, 0.9, 24.66], [0.43, 6.82, 22.5], [4.62, 2.08, 22.43], [3.78, 0.9, 20.25], [1.27, 0.9, 20.37], [2.11, 2.09, 31.06], [1.27, 4.45, 31.03], [0.43, 3.27, 28.91], [2.94, 3.27, 28.93], [2.1, 2.09, 26.8], [1.27, 4.45, 26.78], [0.42, 3.27, 24.62], [2.93, 3.26, 24.67], [2.1, 2.08, 22.5], [1.27, 4.45, 22.46], [0.52, 3.32, 20.24], [3.07, 3.3, 20.53]], "largest_force_eV_per_A": 0.061}, "run_times": ["structure search with the learned potential PET-MAD and D3 (66 atoms): 168 s on 16 vCPUs (AMD EPYC).", "r²SCAN+rVV10 relaxation of a slab in our DFT code, 7 runs (30 to 66 atoms): 37 to 264 s each on 16 vCPUs (Intel Xeon).", "r²SCAN+rVV10 single point of a slab in our DFT code, 7 runs (30 to 66 atoms): 50 to 281 s each on 16 vCPUs (Intel Xeon)."]}